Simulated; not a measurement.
{"formula": "Y2Ru2O7", "space_group": "Fd-3m", "property": "dielectric response", "method": {"name": "PBEsol+U (U = 3.5 eV on Ru) perturbation theory, at 0 K, in its magnetic order and averaged over that order's domains", "program": "dft", "known_error": "In our tests of PBEsol on magnetic insulators, nearly all with a U, the electronic permittivity was typically 17% above the measured one (17 crystals, whose mean errors ran from 5 to 40%), and the static one typically 15% off, mostly too high, and at worst by about 43% (19, many measured at room temperature), but no tested crystal had a moment on a 4d or 5d metal."}, "notes": ["The indices and the reflectance, at normal incidence, hold well below the gap and above the vibrations, and the polarisability is by Clausius and Mossotti's relation.", "Tensors have x along a and y in the plane of a and b, and a Born tensor is that of the atom at its site's listed position, with a row for each direction of the field. An element's sites are numbered in the structure's order.", "The listed frequencies are harmonic, at Γ and transverse, with each degenerate set given once. Stability away from Γ wasn't calculated.", "The remaining notes are on the crystal's structure and ground state.", "r²SCAN can choose the wrong magnetic order, or give one to a crystal that really has none."], "caution": "Some of these results are doubtful; see the notes after them.", "structure": {"origin_choice": 2, "cell": {"a": 10.149}, "sites": [["Y", "16c", 0, 0, 0], ["Ru", "16d", 0.5, 0.5, 0.5], ["O", "8a", 0.125, 0.125, 0.125], ["O", "48f", 0.4138, 0.125, 0.125]], "relaxed_in": "r²SCAN", "starting_structure": "a calculated one from the Materials Project"}, "values": {"static_permittivity": 19.7, "electronic_permittivity": 7.21, "ionic_permittivity": 12.5, "refractive_index": 2.68, "principal_refractive_indices": [2.685, 2.685, 2.685], "birefringence": 0.0, "reflectance_below_the_gap": 0.209, "electronic_polarisability_Å3_per_formula_unit": 20.8, "static_permittivity_tensor": [[19.7, 0, 0], [0, 19.7, 0], [0, 0, 19.7]], "electronic_permittivity_tensor": [[7.21, 0, 0], [0, 7.21, 0], [0, 0, 7.21]], "born_charges_e": [{"site": "Y", "mean": 3.94, "tensor": [[3.94, 0.04, 0.04], [0.04, 3.94, 0.04], [0.04, 0.04, 3.94]]}, {"site": "Ru", "mean": 4.77, "tensor": [[4.77, -0.67, -0.67], [-0.67, 4.77, -0.67], [-0.67, -0.67, 4.77]]}, {"site": "O1", "mean": -2.66}, {"site": "O2", "mean": -2.46, "tensor": [[-1.77, 0, 0], [0, -2.8, -1.22], [0, -1.22, -2.8]]}], "infrared_active_frequencies_cm-1": [134, 183, 253, 316, 414, 493, 576], "permittivity_that_each_adds": [5.25, 0.49, 0.7, 0.66, 2.66, 0.62, 2.09], "other_optical_frequencies_cm-1": [87, 121, 191, 241, 251, 279, 329, 336, 348, 374, 409, 454, 497, 506, 554, 577, 633, 714], "highest_polar_longitudinal_frequency_cm-1": 694}, "ground_state": {"method": "r²SCAN", "program": "dft", "energy_above_hull_meV_per_atom": 0, "magnetic_order": "antiferromagnetic", "kind_of_order_is_decided_in_this_method": false}, "notes_on_the_results": {"notes": ["Perturbation theory here doesn't take r²SCAN with spin, so the crystal was relaxed again in PBEsol+U, with a U of 3.5 eV on Ru. These results are for that crystal, and the structure that is given is the one from which it began. The new cell is 1.2% smaller, and its gap on the k-mesh is 1.25 eV.", "Of the 12.5 that the ions add to the mean permittivity, 5.25 comes from the vibration at 134 cm⁻¹ (kinetic energy 53% Y and 37% Ru), 2.66 from that at 414 cm⁻¹ (79% O and 13% Y) and 2.09 from that at 576 cm⁻¹ (89% O and 10% Ru). The polar vibrations' mean frequency, weighted by what each adds and taken over inverse squares, is 189 cm⁻¹.", "The lowest optical vibration's kinetic energy is 98% Y, and the highest one's 100% O.", "With so narrow a gap the electronic permittivity can be far off.", "The structure's symmetry forbids piezoelectricity.", "The remaining notes are on the crystal's structure and ground state.", "The magnetic order is undecided, since the states that were compared may fill their orbitals differently.", "In its magnetic order, a distortion shifts atoms by up to 0.02 Å, which is averaged out in the structure that is given.", "Without a U, the gap in r²SCAN of a compound with moments on an open d shell can be several times too narrow.", "The ground state leaves out spin–orbit coupling, which is strong on Ru, and can change or remove the moments, and with them the order and any gap."]}, "run_times": {"this_property": ["PBEsol+U single point, 2 runs (44 atoms, 36 k-points, spin-polarised): 56 to 68 s each on 4 vCPUs (AMD EPYC).", "PBEsol+U single point (44 atoms, 72 k-points, spin-polarised): 1.9 min on 16 vCPUs (AMD EPYC).", "PBEsol+U search for the lowest filling of the orbitals (44 atoms, 4 k-points, spin-polarised, light settings): 68 s on 4 vCPUs (AMD EPYC).", "PBEsol+U relaxation (44 atoms, 36 k-points, spin-polarised, 6 steps): 2.2 min on 16 vCPUs (AMD EPYC).", "PBEsol+U single point with band energies, 2 runs (44 atoms, 72 k-points, spin-polarised): 36 s (bands at 6 k-points) and 2.5 min (bands at 29 k-points) on 16 vCPUs.", "PBEsol+U DFPT Γ-point phonons, permittivity and Born charges with their ground state (44 atoms, 75 k-points, 144-point k-mesh for the field's response in a reduced basis, spin-polarised): 94 min on 32 vCPUs (Intel Xeon).", "Together these used 52 vCPU-hours."]}}